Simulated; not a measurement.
{"material": "A monolayer of SnGeSSe (Ge and S above, Sn and Se below), of SnS's type", "series": ["Monolayers of SnS's type, with X and S above, Sn and Se below: the element X changes", "Monolayers of SnS's type, with Ge and S above, X and Se below: the element X changes", "Monolayers of SnS's type, with Ge and X above, Sn and Se below: the element X changes", "Monolayers of SnS's type, with Ge and S above, Sn and X below: the element X changes"], "method": "Plane-wave PAW DFT in VASP, with static nuclei and a dipole correction, for a free-standing layer. It's relaxed in r²SCAN+rVV10 at 600 eV and 10×10 k-points, and everything is relaxed again in each of r²SCAN, PBEsol and LDA. The polar form's lattice is relaxed. HSE06 gives single points on the r²SCAN+rVV10 structures, at 350 eV and 8×8 k-points. Levels are generalised Kohn–Sham ones, on the mesh and the lines of symmetry, or for HSE06 on its mesh and at the main method's edges and valleys. Spin–orbit coupling is left out unless it's named, and starts with spin were tried in r²SCAN+rVV10. The layer's type of structure is assumed, and it may never have been made in that form. The polar form is tested by shaking it and relaxing it again without symmetry, in one cell. A reversal is the same in every cell, on the polar form's lattice. Its path is a climbing-image elastic band without symmetry, by way of the lowest of several forms that lie midway between the polarities. Any other of those that lies under that band's top gets a band too, and the lowest top, to within 1%, is the barrier. It's tested for a lower way beside it, by its curvatures or, if it's a midway form, by a shake. HSE06's barrier is only the highest of its energies at the summits and wells of r²SCAN+rVV10's path, and not its own saddle's. Real layers switch by nuclei and moving walls, so the barrier gives no coercive field or Curie temperature. The FFT grids are set by hand, so that compared runs share them, and VASP warns wherever one is under its accurate size.", "definitions": "The layer has two puckered planes, in a rectangular cell of 4 atoms. Its polar shift is the metals' along x (armchair), against the chalcogens that they face across the layer. The polarisation is the dipole per area, from Berry phases on the straight way from no shift, and the effective charge is a metal's share of that dipole over the shift. The potential's step is the electrostatic potential in the vacuum above less that below, and so is positive where the dipole points up. An electron's vacuum level is that much higher below than above. The barrier is the top of the path over the polar form, with that form's lattice held. A free lattice could instead turn its polar axis by way of the form with the shift along the diagonal, which lies far lower.", "known_errors": ["Against measurements, r²SCAN+rVV10's mean absolute error, as a share of their mean, is 0.4% for lattice constants (16 values; 8% in changes between like cases, with 15 of 16 the right way; mark met); 21% for polar displacements in the types of NbOI₂ and CuInP₂S₆ (8 values, mostly too low; 33% in changes between like cases, with 5 of 5 the right way; mark missed); 5% for the metals' pairing in NbOI₂'s type (3 values, mostly too high; 16% in changes between like cases, with 3 of 3 the right way; mark met); and it's right on whether one cell is polar, antipolar or centred for 17 of 17 compounds (mark met). The marks are our own, and were set beforehand. Nearly all those measurements are of bulk crystals, and some at room temperature. They don't include the lattices of SnS, SnSe, GeS or GeSe, on which the methods differ far more.", "Polarisations and barriers weren't checked against measurements. In an early sample of these monolayers, r²SCAN+rVV10's barriers differ from the RPA's by 4.6% (4 cases, mostly above, and 8% at worst). A barrier depends steeply on the lattice. Repeats with other shakes and four times the search found no lower form, and moved the relaxed barriers by up to 0.2 meV a cell in SnS, GeSe and In₂Se₃, and 2.5 meV (0.9%) in CuInP₂S₆.", "In an early sample, Quantum ESPRESSO differs from VASP by 0.1% (2 cases, mostly below, and 0.8% at worst) in the polarisation, and 3.0% (2 cases, and 47% at worst) in the barrier. Each such percentage is the sum of the differences' sizes over the sum of the values'. A later case can differ by more than the sample's worst.", "Band edges and gaps weren't checked against measurements. These methods' gaps, HSE06's included, are usually under a free layer's quasiparticle gap."], "verdict": {"r²SCAN+rVV10": "The polar form is a local minimum.", "r²SCAN": "The polar form is a local minimum.", "PBEsol": "The polar form is a local minimum.", "LDA": "The polar form is a local minimum.", "methods_agree_on_whether_it_has_a_stable_polar_form": "yes"}, "form_relaxed_from_a_polar_start": {"r²SCAN+rVV10": {"lattice_A": [4.688, 3.807], "thickness_A": 2.8, "polar_shift_A": 0.604}, "r²SCAN": {"lattice_A": [4.821, 3.796], "thickness_A": 2.79, "polar_shift_A": 0.674}, "PBEsol": {"lattice_A": [4.337, 3.935], "thickness_A": 2.65, "polar_shift_A": 0.378}, "LDA": {"lattice_A": [4.272, 3.905], "thickness_A": 2.66, "polar_shift_A": 0.358}, "r²SCAN+rVV10_bonds_A": ["Sn: 1 S at 2.58, 2 Se at 2.72, 2 Se at 3.38", "Ge: 2 S at 2.48, 1 Se at 2.53, 2 S at 3.67"], "polarisation_pC_per_m": {"r²SCAN+rVV10": 452.0, "r²SCAN": 475.0, "PBEsol": 321.0, "LDA": 318.0, "HSE06": 450.0}, "effective_charge_e": {"r²SCAN+rVV10": 4.2, "r²SCAN": 4.0, "PBEsol": 4.5, "LDA": 4.6, "HSE06": 4.1}, "potential's_step_V": {"r²SCAN+rVV10": -0.405, "r²SCAN": -0.396, "PBEsol": -0.408, "LDA": -0.402, "HSE06": -0.404}, "gap_eV": {"r²SCAN+rVV10": 1.364, "r²SCAN": 1.426, "PBEsol": 0.854, "PBEsol with spin–orbit coupling": 0.811, "LDA": 0.848, "HSE06": 1.663}, "valence_and_conduction_edges_against_the_vacuum_above_eV": {"r²SCAN+rVV10": [-5.317, -3.953], "r²SCAN": [-5.374, -3.947], "PBEsol": [-4.76, -3.907], "PBEsol with spin–orbit coupling": [-4.74, -3.929], "LDA": [-4.878, -4.031], "HSE06": [-5.487, -3.824]}, "their_places": {"r²SCAN+rVV10": ["Γ", "Y"], "PBEsol with spin–orbit coupling": ["0.79 of the way from Γ to X", "0.95 of the way from Γ to Y"], "HSE06": ["0.76 of the way from Γ to X", "Y"]}}, "other_forms'_energies_on_that_lattice_meV_per_cell": {"with no polar shift": {"r²SCAN+rVV10": 603.44, "r²SCAN": 758.5, "PBEsol": 199.9, "LDA": 178.46, "HSE06": 586.55}, "with the shift turned along y": {"r²SCAN+rVV10": 525.01, "r²SCAN": 666.71, "PBEsol": 145.02, "LDA": 128.55}, "with the cell's two metals shifted opposite ways": {"r²SCAN+rVV10": 147.63, "r²SCAN": 162.83, "PBEsol": "relaxes to the polar form", "LDA": "relaxes to the polar form"}, "relaxed from a start with the two planes slid opposite ways, and the metals close together between the chalcogens": {"r²SCAN+rVV10": 15.13, "r²SCAN": 18.98, "PBEsol": 34.0, "LDA": 64.46}}, "other_forms'_energies_on_their_own_lattices_meV_per_cell": {"with no polar shift": {"r²SCAN+rVV10": 253.01, "r²SCAN": 289.21, "PBEsol": 120.52, "LDA": 111.03}, "with the shift along the diagonal": {"r²SCAN+rVV10": 92.48, "r²SCAN": 112.88, "PBEsol": 30.42, "LDA": 28.43}}, "reversal_with_the_lattice_held": {"barrier_meV_per_cell": {"r²SCAN+rVV10": 514.83, "r²SCAN": 633.67, "PBEsol": 145.08, "LDA": 128.58, "HSE06": 507.41}, "methods_agree_that_the_top_is_above_the_polar_form": "yes", "route": {"r²SCAN+rVV10": "Relaxed along its whole length. At its top the upper and lower metals' shifts are 0.02 and −0.24 Å along x, and their mean is 0.31 Å along y.", "r²SCAN": "Relaxed along its whole length. At its top the upper and lower metals' shifts are 0.00 and −0.29 Å along x, and their mean is 0.34 Å along y.", "PBEsol": "Relaxed along its whole length. At its top the shift is turned along y.", "LDA": "Relaxed along its whole length. At its top the shift is turned along y."}, "r²SCAN+rVV10_path": {"distance_over_all_atoms_A": [0.0, 0.2, 0.48, 0.72, 0.93, 1.16, 1.37, 1.6, 1.78, 1.99], "energy_meV_per_cell": [0.0, 59.1, 171.1, 274.0, 416.1, 514.8, 407.8, 188.5, 58.7, 0.0], "polar_shift_A": [0.6, 0.5, 0.31, 0.16, 0.05, -0.11, -0.27, -0.44, -0.53, -0.6], "bonds_at_the_top_A": ["Sn: 1 S at 2.52, 1 Se at 2.81, 1 Se at 2.86, 1 Se at 3.20, 1 Se at 3.24", "Ge: 1 Se at 2.46, 1 S at 2.66, 1 S at 2.72, 1 S at 3.39, 1 S at 3.44"], "largest_force_left_at_the_top_eV_per_A": 0.012}}, "other_forms_in_larger_cells": {"search": "The learned potential PET-MAD relaxed 96 shaken starts in cells of 1×1, 2×1, 1×2, 3×1 and 2×2, on the polar form's lattice. r²SCAN+rVV10 then roughly relaxed its lowest other forms, which can lead back to one that is listed above.", "r²SCAN+rVV10": [{"cell": "2×2", "energy_over_the_polar_form_meV_per_cell": 10.0, "space_group_within_0.1_A": "P1", "size_of_its_step_V": 0.41, "thickness_A": 3.26}, {"cell": "2×2", "energy_over_the_polar_form_meV_per_cell": 12.0, "space_group_within_0.1_A": "P1", "size_of_its_step_V": 0.47, "thickness_A": 3.31}]}, "r²SCAN+rVV10_structure_relaxed_from_a_polar_start": {"cell_A": [[4.6877, 0.0, 0.0], [0.0, 3.8066, 0.0], [0.0, 0.0, 17.0]], "fractional_positions": {"Ge": "0.1320 0.0000 0.5825", "Sn": "0.5878 0.5000 0.4175", "S": "0.4658 0.5000 0.5657", "Se": "0.9962 0.0000 0.4387"}}, "run_times": ["r²SCAN+rVV10 relaxation in VASP, 12 runs (4 atoms): 167 to 1,884 s each on 16 vCPUs (AMD EPYC, Intel Xeon).", "r²SCAN+rVV10 single point and bands in VASP (4 atoms): 146 s on 32 vCPUs (AMD EPYC).", "r²SCAN+rVV10 relaxation in VASP (4 atoms): 709 s on 8 vCPUs (Intel Xeon).", "r²SCAN+rVV10 elastic band in VASP, 2 runs (4 atoms): 2,103 to 2,176 s each on 32 vCPUs (AMD EPYC).", "r²SCAN+rVV10 Berry phases in VASP (4 atoms): 415 s on 32 vCPUs (AMD EPYC).", "r²SCAN relaxation in VASP, 10 runs (4 atoms): 161 to 1,622 s each on 16 vCPUs (AMD EPYC, Intel Xeon).", "r²SCAN single point and bands in VASP (4 atoms): 169 s on 32 vCPUs (AMD EPYC).", "r²SCAN relaxation in VASP (4 atoms): 656 s on 8 vCPUs (AMD EPYC).", "r²SCAN elastic band in VASP (4 atoms): 1,996 s on 32 vCPUs (Intel Xeon).", "r²SCAN Berry phases in VASP (4 atoms): 360 s on 32 vCPUs (Intel Xeon).", "PBEsol relaxation in VASP, 9 runs (4 atoms): 75 to 819 s each on 8 vCPUs (AMD EPYC, Intel Xeon).", "PBEsol single point and bands in VASP (4 atoms): 66 s on 16 vCPUs (Intel Xeon).", "PBEsol single point and bands with spin–orbit coupling in VASP (4 atoms): 361 s on 32 vCPUs (AMD EPYC).", "PBEsol relaxation in VASP, 2 runs (4 atoms): 288 to 745 s each on 16 vCPUs (AMD EPYC).", "PBEsol elastic band in VASP (4 atoms): 1,425 s on 32 vCPUs (AMD EPYC).", "PBEsol Berry phases in VASP (4 atoms): 325 s on 16 vCPUs (AMD EPYC).", "LDA relaxation in VASP, 9 runs (4 atoms): 56 to 887 s each on 8 vCPUs (AMD EPYC, Intel Xeon).", "LDA single point and bands in VASP (4 atoms): 79 s on 16 vCPUs (AMD EPYC).", "LDA relaxation in VASP, 2 runs (4 atoms): 381 to 673 s each on 16 vCPUs (AMD EPYC, Intel Xeon).", "LDA elastic band in VASP (4 atoms): 1,419 s on 32 vCPUs (AMD EPYC).", "LDA Berry phases in VASP (4 atoms): 287 s on 16 vCPUs (AMD EPYC).", "HSE06 single point in VASP, 3 runs (4 atoms): 766 to 825 s each on 32 vCPUs (AMD EPYC).", "r²SCAN+rVV10 single points with spin in VASP, 2 runs (4 atoms): 506 to 616 s each on 16 vCPUs (AMD EPYC, Intel Xeon).", "HSE06 Berry phases in VASP (4 atoms): 1,380 s on 16 vCPUs (AMD EPYC).", "a search for other forms with the learned potential PET-MAD (16 atoms): 83 s on 16 vCPUs (AMD EPYC).", "r²SCAN+rVV10 relaxation in VASP, 2 runs (16 atoms): 1,371 to 1,898 s each on 32 vCPUs (AMD EPYC, Intel Xeon).", "r²SCAN+rVV10 single points in VASP (16 atoms): 359 s on 32 vCPUs (AMD EPYC)."]}